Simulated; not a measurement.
{"material": "amorphous Al₄₃Zr₂₉Hf₂₈ oxide", "family": "amorphous high-κ oxides", "design": {"base": "Al", "second": "Hf", "second_percent": 28, "third": "Zr", "third_percent": 29, "fourth": null, "fourth_percent": 0, "nitrogen": 0}, "nominal_atomic_percent": {"Al": 15.44, "Hf": 10.05, "O": 64.09, "Zr": 10.41}, "method": "One cell of this glass, which learned potentials quenched from the melt and DFT then relaxed. One cell's values scatter about the glass's. Springs kept the hot anions from pairing. So fast a quench leaves more disorder than a real glass has, and the composition may really crystallise or unmix. VASP then calculated the cells in r²SCAN+rVV10 at one k-point, without spin. A cell counts as relaxed if no force is over 0.15 eV/Å. A learned potential proposes how the ions follow a strain or a field, and directions in which it slides are pinned. That can leave one cell's modulus a fifth too high. The moduli are Voigt's averages, an upper bound. Neighbours are counted within 1.32 times the cation's usual distance to its three nearest anions, and their means are over the cations. The mean bond length averages each kind of bond's median. The formation energy is from the elements' crystals and molecules, whose runs had their own cutoff and k-meshes, with no correction. The electrons' responses are plain r²SCAN's. The spectrum is of independent electrons on a finer mesh, with the empty bands raised by HSE06's shift. Tauc's line is fitted where α is 30,000 to 200,000 per cm, and no gap is given where it ends well below the cells' lowest transitions. The index is at 633 nm, from ε∞ in a finite field, with that spectrum's dispersion.", "check_against_measurements": {"summary": "Against measurements on dense films and bulk glasses of oxides and oxynitrides, this method's mean error, and its root-mean-square error in a change, were: density 1% low and 5% (45 cases); Young's modulus 18% low and 21% (29 cases); index 1% high and 3% (34 cases); dielectric constant κ 3% low and 37% (76 cases); Tauc gap 13% low and 23% (31 cases, and 1 with no value). Over amorphous materials of all sorts, they were 1% high and 2% for 50 bond lengths, and 1% high and 13% for 53 coordination numbers. No formation energy or thermal conductivity was compared.", "properties": {"density": {"bar": "met", "least_change_taken_as_resolved": "12%"}, "Young's modulus": {"bar": "missed, with an error in a change of 21% (23% among films), against a bar of 11% and 64% for predicting no change", "least_change_taken_as_resolved": "26%"}, "refractive index": {"bar": "missed, with an error in a change of 4.1% among films, against a bar of 3.5% and 19% for predicting no change", "least_change_taken_as_resolved": "7%"}, "dielectric constant κ": {"bar": "missed, with an error in a change of 37% (45% among films), against a bar of 15% and 90% for predicting no change", "least_change_taken_as_resolved": "57%"}, "Tauc gap": {"bar": "missed, with an error in a change of 23%, against a bar of 9% and 39% for predicting no change", "least_change_taken_as_resolved": "26%"}, "mean bond length": {"bar": "missed, with an error in a change of 2.7% among films, against a bar of 2% and 22% for predicting no change", "least_change_taken_as_resolved": "4%"}, "mean coordination number": {"bar": "missed, with an error in a change of 13% (15% among films), against a bar of 10% and 69% for predicting no change", "least_change_taken_as_resolved": "17%"}}}, "atoms_in_the_cell": {"Al": 16, "Hf": 10, "O": 66, "Zr": 11}, "density_g_per_cm3": 6.067, "youngs_modulus_gpa": 168.585, "mean_coordination": 5.892, "mean_bond_length_angstrom": 2.027, "formation_energy_ev_per_atom": -3.483, "bulk_modulus_gpa": 137.177, "shear_modulus_gpa": 65.082, "failures": [], "structure_from_the_learned_potential": {"cubic_cell_side_angstrom": 10.561, "positions_angstrom": {"Al": [[1.325, 0.9, 5.016], [8.509, 3.006, 8.075], [3.707, 2.201, 6.28], [7.328, 7.537, 2.519], [2.056, 7.633, 7.05], [1.106, 6.452, 9.945], [0.803, 6.473, 4.845], [10.533, 4.791, 2.04], [3.066, 9.484, 3.742], [7.776, 6.354, 5.235], [5.564, 5.524, 2.918], [7.633, 3.77, 3.347], [3.932, 1.243, 10.48], [9.722, 0.636, 7.207], [6.693, 5.124, 7.656], [4.016, 7.379, 1.826]], "Hf": [[9.63, 8.874, 5.114], [2.86, 4.372, 0.476], [4.058, 9.835, 7.307], [5.278, 1.779, 2.888], [10.054, 6.081, 7.424], [1.522, 10.106, 9.644], [1.292, 1.489, 1.998], [4.739, 6.987, 9.276], [8.527, 2.67, 0.378], [10.089, 3.67, 5.115]], "O": [[0.824, 10.204, 1.097], [4.264, 3.093, 10.483], [1.052, 5.065, 3.826], [5.479, 8.956, 8.682], [3.097, 6.254, 10.232], [8.042, 2.964, 4.959], [2.156, 1.537, 0.16], [9.793, 6.37, 9.403], [4.957, 2.142, 4.875], [10.09, 2.385, 6.791], [6.214, 9.617, 6.332], [4.895, 5.042, 8.291], [8.447, 4.68, 7.497], [5.372, 7.469, 3.143], [9.413, 4.026, 3.195], [6.236, 3.428, 6.957], [8.394, 7.23, 6.728], [3.084, 3.795, 5.734], [7.266, 5.565, 3.722], [7.461, 2.254, 2.268], [2.655, 0.829, 6.098], [7.756, 8.651, 9.865], [4.972, 1.195, 7.162], [8.946, 7.498, 1.635], [9.017, 4.619, 0.84], [0.444, 0.732, 8.468], [3.461, 10.451, 9.362], [5.819, 3.775, 2.793], [7.773, 8.007, 4.324], [7.217, 3.343, 9.428], [1.362, 6.55, 8.2], [1.055, 8.226, 10.299], [1.391, 4.404, 9.675], [0.35, 7.687, 6.243], [5.629, 1.057, 9.576], [6.224, 6.083, 6.192], [1.405, 3.684, 1.771], [6.61, 6.25, 1.378], [9.911, 1.75, 1.66], [6.938, 9.296, 2.075], [6.812, 6.49, 8.918], [3.805, 8.97, 5.321], [2.419, 6.543, 5.629], [3.82, 5.523, 2.005], [8.954, 9.59, 7.111], [0.606, 4.469, 6.841], [9.645, 9.738, 3.198], [2.664, 8.276, 2.493], [1.003, 2.466, 4.261], [0.754, 6.209, 1.226], [4.436, 5.3, 4.338], [4.896, 0.619, 1.246], [1.787, 0.089, 3.532], [8.001, 1.385, 7.486], [3.887, 7.387, 7.501], [2.133, 9.245, 7.711], [0.336, 7.779, 3.812], [9.751, 2.818, 9.345], [4.821, 8.148, 0.444], [4.549, 10.382, 3.467], [3.345, 2.434, 2.649], [3.125, 2.699, 8.027], [10.454, 0.108, 5.592], [6.984, 0.465, 4.108], [7.87, 0.607, 0.378], [9.584, 5.726, 5.247]], "Zr": [[2.839, 4.092, 3.721], [5.819, 9.191, 4.385], [8.199, 6.412, 0.06], [0.418, 8.322, 1.82], [6.188, 9.882, 0.062], [8.297, 0.334, 2.355], [5.289, 2.773, 8.675], [7.408, 8.565, 7.885], [6.703, 1.603, 5.896], [4.132, 5.582, 6.255], [1.078, 2.965, 8.281]]}}, "structure_relaxed_by_dft": {"cubic_cell_side_angstrom": 10.539, "positions_angstrom": {"Al": [[1.323, 0.896, 5.008], [8.545, 3.009, 8.041], [3.708, 2.193, 6.275], [7.295, 7.515, 2.513], [2.073, 7.609, 7.028], [1.115, 6.421, 9.933], [0.809, 6.461, 4.829], [10.496, 4.781, 2.037], [3.049, 9.445, 3.728], [7.765, 6.343, 5.228], [5.544, 5.509, 2.921], [7.604, 3.764, 3.33], [3.922, 1.251, 10.444], [9.698, 0.634, 7.188], [6.689, 5.104, 7.645], [3.976, 7.336, 1.791]], "Hf": [[9.603, 8.847, 5.112], [2.846, 4.331, 0.494], [4.052, 9.819, 7.304], [5.256, 1.762, 2.866], [10.055, 6.081, 7.41], [1.516, 10.079, 9.614], [1.285, 1.487, 1.994], [4.739, 6.968, 9.272], [8.508, 2.654, 0.369], [10.053, 3.665, 5.102]], "O": [[0.82, 10.194, 1.085], [4.282, 3.091, 10.474], [1.047, 5.057, 3.805], [5.464, 8.935, 8.676], [3.102, 6.245, 10.26], [8.014, 2.957, 4.945], [2.153, 1.563, 0.148], [9.777, 6.33, 9.387], [4.931, 2.115, 4.856], [10.052, 2.389, 6.789], [6.185, 9.584, 6.324], [4.895, 5.041, 8.314], [8.434, 4.667, 7.431], [5.343, 7.442, 3.119], [9.38, 4.019, 3.19], [6.153, 3.457, 6.902], [8.417, 7.24, 6.685], [3.077, 3.774, 5.732], [7.245, 5.559, 3.715], [7.439, 2.255, 2.247], [2.642, 0.828, 6.105], [7.751, 8.639, 9.835], [4.974, 1.192, 7.151], [8.912, 7.48, 1.635], [8.993, 4.605, 0.845], [0.442, 0.737, 8.445], [3.458, 10.433, 9.341], [5.798, 3.762, 2.794], [7.744, 7.991, 4.308], [7.224, 3.372, 9.371], [1.377, 6.537, 8.188], [1.055, 8.203, 10.275], [1.407, 4.411, 9.65], [0.373, 7.678, 6.234], [5.63, 1.06, 9.562], [6.224, 6.104, 6.205], [1.368, 3.665, 1.76], [6.574, 6.21, 1.362], [9.88, 1.748, 1.657], [6.916, 9.272, 2.065], [6.82, 6.482, 8.888], [3.781, 8.939, 5.306], [2.42, 6.498, 5.619], [3.786, 5.49, 2.028], [8.922, 9.583, 7.097], [0.609, 4.463, 6.82], [9.623, 9.724, 3.204], [2.645, 8.254, 2.47], [0.995, 2.458, 4.253], [0.741, 6.197, 1.229], [4.447, 5.28, 4.351], [4.871, 0.612, 1.239], [1.786, 0.089, 3.526], [7.97, 1.405, 7.471], [3.886, 7.366, 7.495], [2.131, 9.218, 7.702], [0.336, 7.771, 3.807], [9.758, 2.83, 9.334], [4.815, 8.134, 0.451], [4.529, 10.353, 3.458], [3.326, 2.447, 2.621], [3.136, 2.689, 8.027], [10.428, 0.111, 5.583], [6.966, 0.462, 4.097], [7.861, 0.607, 0.364], [9.576, 5.722, 5.225]], "Zr": [[2.832, 4.093, 3.72], [5.795, 9.159, 4.378], [8.179, 6.395, 0.059], [0.419, 8.307, 1.812], [6.169, 9.855, 0.066], [8.281, 0.334, 2.35], [5.297, 2.775, 8.662], [7.384, 8.538, 7.862], [6.683, 1.602, 5.872], [4.137, 5.549, 6.263], [1.094, 2.955, 8.263]]}}, "run_times": ["melt and quench on the learned potential PET-MAD-S 1.6 (with VASP's single points, to correct its pressure), 6 runs (98 to 103 atoms): 6,760 to 7,370 s each on 4 vCPUs (AMD EPYC).", "r²SCAN+rVV10 relaxation in VASP, 6 runs (98 to 103 atoms): 265 to 993 s each on 16 vCPUs (AMD EPYC, Intel Xeon).", "r²SCAN response to a field in VASP, 4 runs (98 to 103 atoms): 1,539 to 1,881 s each on 16 vCPUs (AMD EPYC).", "r²SCAN+rVV10 force constants in VASP, 4 runs (98 to 103 atoms): 741 to 1,002 s each on 16 vCPUs (AMD EPYC).", "r²SCAN+rVV10 elastic constants in VASP, 6 runs (98 to 103 atoms): 986 to 1,410 s each on 16 vCPUs (AMD EPYC).", "HSE06 levels in VASP, 4 runs (98 to 103 atoms): 211 to 285 s each on 16 vCPUs (AMD EPYC).", "r²SCAN optical spectrum in VASP, 4 runs (98 to 103 atoms): 748 to 1,003 s each on 16 vCPUs (AMD EPYC)."]}